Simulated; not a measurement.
{"formula": "K2Ce2CoO6", "space_group": "C2/m", "property": "band gap", "method": {"name": "HSE06, without phonons or spin–orbit coupling", "program": "dft", "known_error": "In our tests on 44 magnetic insulators of 3d metals, HSE06 missed the measured gap, mostly an edge of absorption, by 0.7 eV on average, and was usually too wide."}, "notes": ["The least direct gap is taken within one spin.", "Excitations within a partly filled d shell can absorb light far below this gap.", "Coordinates of k are in the reciprocal axes of the conventional cell.", "The remaining notes are on the crystal's structure and ground state.", "r²SCAN+U can choose the wrong magnetic order, or give one to a crystal that really has none."], "caution": "The crystal's structure or ground state is in some doubt; see the notes after the results.", "structure": {"cell": {"a": 5.837, "b": 10.515, "c": 6.442, "beta": 104.66}, "sites": [["K", "4g", 0, 0.1528, 0], ["Ce", "4h", 0, 0.3359, 0.5], ["Co", "2c", 0, 0, 0.5], ["O", "4i", 0.2555, 0, 0.3392], ["O", "8j", 0.22, 0.1786, 0.6813]], "relaxed_in": "r²SCAN+U (U = 1 eV on Ce and 2.3 eV on Co)", "starting_structure": "a calculated one from the Alexandria database"}, "values": {"band_gap_eV": 3.5, "gap_type": "indirect, but nearly direct", "valence_top_at": "Γ", "conduction_bottom_at": "zone-boundary point k = (0, 0, 0.5)", "least_direct_gap_eV": 3.51, "least_direct_gap_at": "Γ", "sizes_of_the_largest_moments_within_atomic_spheres_μB": {"Co": 2.58}}, "ground_state": {"method": "r²SCAN+U", "program": "dft", "energy_above_hull_meV_per_atom": 113, "band_gap_eV": 2.18, "magnetic_order": "ferromagnetic", "kind_of_order_is_decided_in_this_method": false}, "notes_on_the_results": {"notes": ["Both edges belong to the minority spin.", "The remaining notes are on the crystal's structure and ground state.", "The magnetic order is undecided, since the lowest states are too close to rank with confidence."]}, "run_times": {"this_property": ["HSE06 single point with band energies (11 atoms, 36 k-points, bands at 3 k-points, spin-polarised): 2.3 min on 16 vCPUs (Intel Xeon)."]}}